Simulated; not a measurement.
{"formula": "SrO", "space_group": "Fm-3m", "property": "the elastic constants, and the bulk, shear and Young's moduli", "method": {"name": "small strains, starting from the crystal as relaxed in LAK", "program": "VASP 6.6.1", "run_in": "LAK", "as_run": ["VASP strained the relaxed crystal, in LAK."], "in_general": "The cell is strained slightly along each independent direction, its atoms are relaxed, and the elastic constants are read from the stresses, in the ground state's own method and magnetic order. The moduli are Hill's means for a dense polycrystal at 0 K. They say how a perfect crystal gives at first, and nothing of when it yields or breaks. Our DFT code, VASP or ABINIT gives the forces and stresses, and our own scripts fit the constants to them. Outside our DFT code they also relax the atoms, and they correct VASP's stress for its cutoff."}, "notes": ["VASP strained the relaxed crystal, in LAK."], "values": {"bulk_modulus_in_GPa": 94, "shear_modulus_in_GPa": 61, "Young's_modulus_in_GPa": 150}, "structure": {"cell": {"a": 5.209}, "sites": [["Sr", "4a", 0, 0, 0], ["O", "4b", 0.5, 0.5, 0.5]], "relaxed_in": "LAK", "starting_structure": "a measured one from the Crystallography Open Database"}, "notes_on_the_results": {"notes": ["Elastic constants in GPa (atoms relaxed under strains of about 1%): C₁₁ = 183, C₁₂ = 49.0, C₄₄ = 57.2.", "A polycrystal, by Hill's mean: bulk modulus 93.8 GPa, shear modulus 61.0 GPa, Young's modulus 150 GPa, Poisson's ratio 0.23."]}, "run_times": {"this_calculation": ["The learned potential PET-OMat, finite-difference Hessian to precondition DFT's relaxation, 2 runs (2 atoms): 1 s each on 4 vCPUs (AMD EPYC).", "VASP, LAK relaxation in a fixed cell for the elastic constants, 2 runs (2 atoms, 8×8×8 k-mesh, 1 step): 29 to 33 s each on 4 vCPUs (AMD EPYC).", "Together these used 4.3 vCPU-minutes."]}}